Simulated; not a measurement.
{"material": "amorphous SiO₂/largely crystalline HfO₂ with an oxide layer of 75% Sr and 25% Mo", "family": "dipole layers between amorphous silica and largely crystalline hafnia", "design": {"dopant": "Sr", "codopant": "Mo", "share": 25}, "added_cations_1e14_per_cm2": {"Mo": 1.81, "Sr": 5.44}, "method": "Learned potentials made this structure. NEP89 quenched the two films, and PET-MAD relaxed them, and then, with every mass set to 25 u, melted the middle of the stack at 5000 K, held it at 3200 K for 4.5 ps, cooled it to 1400 K in 9 ps and then to 100 K, and relaxed it. r²SCAN at 500 eV (PAW, Γ point, dipole correction) then relaxed it for up to 12 steps, towards 0.12 eV/Å. Atoms tagged 0 stayed where the potentials put them, and those tagged 2 moved as one body. The undoped stacks' and crystalline oxides' values were calculated beforehand in the DFT code, with the same PAW files. A threshold shift is the vacuum step of a blank, which is the same stack with a layer of HfO₂, less this stack's.", "check_against_measurements": "This method missed its check: for six elements, differences between mean shifts were 0.32 V off, where 0.25 was allowed and predicting no change gives 0.44. That supports a large change's direction, and not its size. The other quantities are unchecked. No measured shift was compared for Mo. Measured with Sr alone, in other stacks: the most negative of five caps of unknown dose (Kirsch et al., Applied Physics Letters, 2008), whose shifts were 0.25 to 0.6 V in size (Sivasubramani et al., VLSI Symposium 2007).", "limits": "There is no silicon channel, gate metal or fixed charge, and the layer was put at the interface by hand. The potentials have no explicit long-range electrostatics. PET-MAD's energies favour large dipoles more than r²SCAN's do, so it probably exaggerates differences between layers. The slab's free faces can set its gap. The melt's height is fixed by an assumed volume for each oxide, which the added thickness mostly repeats.", "note": "This is one small glass. Its step scatters from glass to glass by 0.6 to 1.2 V, depending on the layer, so only the mean of many is a prediction. A state's shares are as the DFT code divides it among the atoms, and another division would give other shares.", "zero_of_the_shifts": "The blank only adds HfO₂ to HfO₂, which should shift nothing, yet its vacuum step lies 0.26 ± 0.05 V from that of the stack with no layer, for an unknown cause. So the zero of these shifts is unsure by about that much, and those from the blank were mostly more negative than the measured ones.", "threshold_shift_of_all_cells_V": {"mean": -0.851, "standard_error": 0.081, "cells": 127, "mean_from_the_stack_with_no_layer": -0.588}, "r2SCAN": {"vacuum_step_hafnia_less_silica_eV": -0.352, "slab_gap_eV": 2.592, "highest_filled_state_shares": {"Si": 0.0, "O": 0.95, "Hf": 0.05, "Sr": 0.0, "Mo": 0.0}, "lowest_empty_state_shares": {"Si": 0.01, "O": 0.4, "Hf": 0.02, "Sr": 0.0, "Mo": 0.56}, "threshold_shift_V": -0.808, "largest_force_left_eV_per_angstrom": 0.108, "dopants": {"Mo": {"effective_coordination_number": 3.94, "oxygen_bond_angstrom": 1.778, "share_of_its_oxygens_on_Si": 0.12, "share_of_its_oxygens_on_Hf": 0.38}, "Sr": {"effective_coordination_number": 5.53, "oxygen_bond_angstrom": 2.557, "share_of_its_oxygens_on_Si": 0.5, "share_of_its_oxygens_on_Hf": 0.5}}, "Si_O_Si_bridges": 41, "oxygens_on_one_Si": 14, "O_O_bonds": 0}, "structure_from_the_learned_potentials": {"cell_angstrom": [10.5, 10.5, 30.0], "elements": "Si Si O O Si O Si O Si Si O O O O O O Si O O Si O O Si O O O O O Si O O O O Si O O Si Si O O Si O Si Si O O Si Si O O O O O O Si O O O O O O O Si O O Si O Si Si O O Si O O O O O O Hf O Hf O O O Hf O O O O O O O Hf O O Hf O O O Hf O Hf Hf Hf Hf O Hf O Hf Hf O Hf O O O O O Hf O O Hf Hf O O Hf Hf O O O O O O O O O Hf Hf O O O Hf O Hf Hf O O Sr Sr Sr O Sr O Sr O O O O O Mo Mo O O Sr O", "tags": "01010000111000011101111001001111111001100001110001010110001110011110111022211112211121111122122211112122122121122121211221212111121112221121111211111111111111111111", "positions_angstrom": [[4.026, 0.804, 6.263], [7.588, 2.363, 12.526], [7.85, 9.579, 5.417], [6.417, 7.49, 10.197], [6.425, 9.243, 6.174], [7.815, 1.216, 8.631], [9.622, 6.257, 6.092], [5.628, 2.714, 8.91], [2.816, 6.741, 10.177], [1.929, 3.196, 10.387], [3.049, 5.734, 11.364], [0.784, 2.546, 5.572], [5.471, 4.987, 5.623], [0.204, 5.222, 5.392], [9.85, 6.064, 7.711], [2.505, 8.123, 11.086], [6.73, 1.835, 9.672], [1.754, 9.958, 9.62], [6.724, 6.075, 7.684], [5.74, 6.501, 9.106], [0.598, 4.176, 10.002], [3.5, 3.62, 10.203], [2.676, 1.312, 12.713], [9.876, 7.841, 5.745], [8.093, 5.905, 5.582], [5.635, 6.83, 12.754], [2.8, 4.302, 5.511], [1.184, 4.244, 7.585], [6.364, 7.874, 11.814], [5.928, 0.589, 10.334], [1.556, 6.395, 9.145], [1.931, 1.956, 9.384], [4.227, 1.152, 12.244], [4.681, 3.956, 9.18], [5.667, 5.045, 9.876], [3.598, 0.368, 7.796], [8.024, 10.09, 8.54], [1.476, 9.361, 11.081], [5.44, 9.252, 12.127], [4.524, 2.376, 6.107], [1.084, 0.961, 5.875], [5.212, 10.276, 5.79], [9.383, 9.387, 5.987], [9.059, 8.258, 10.891], [9.164, 2.326, 12.696], [6.378, 8.461, 18.76], [1.238, 4.073, 5.973], [2.177, 0.593, 8.585], [4.113, 4.438, 7.764], [9.034, 9.045, 18.701], [6.049, 7.687, 5.776], [4.14, 6.958, 9.116], [2.629, 0.649, 5.394], [8.38, 9.429, 9.949], [8.756, 10.221, 17.582], [6.734, 9.429, 7.777], [9.28, 9.691, 7.592], [1.032, 0.646, 7.463], [7.374, 2.73, 10.873], [1.944, 2.591, 11.937], [3.902, 8.513, 18.215], [10.432, 10.447, 5.294], [4.257, 4.004, 6.206], [9.345, 6.785, 10.387], [7.943, 8.19, 12.134], [6.589, 6.471, 16.445], [8.352, 2.468, 15.556], [0.467, 5.274, 8.605], [5.601, 0.34, 11.895], [10.445, 9.001, 11.428], [1.897, 10.412, 12.304], [6.55, 6.152, 6.09], [5.52, 9.839, 23.895], [7.986, 8.42, 22.552], [2.97, 9.963, 24.008], [2.776, 5.358, 14.683], [9.971, 3.179, 19.789], [10.443, 1.288, 21.854], [3.602, 1.487, 16.205], [10.493, 9.991, 24.051], [9.822, 1.416, 23.698], [7.204, 0.17, 20.413], [0.259, 8.397, 22.031], [8.33, 5.03, 19.133], [9.588, 4.754, 23.565], [8.002, 7.249, 16.664], [9.213, 6.981, 20.55], [1.323, 4.8, 18.449], [4.879, 3.118, 19.632], [0.252, 4.833, 21.885], [3.081, 6.62, 23.935], [8.01, 4.568, 22.381], [5.498, 1.218, 19.935], [0.585, 3.079, 23.844], [8.454, 6.446, 24.026], [6.741, 10.024, 22.325], [6.707, 3.373, 17.496], [2.093, 2.886, 20.306], [5.509, 4.906, 21.906], [5.504, 9.418, 17.042], [5.549, 1.364, 22.089], [4.937, 7.705, 19.864], [4.225, 8.303, 23.446], [1.914, 3.075, 22.319], [8.014, 7.085, 18.817], [2.737, 8.33, 22.032], [1.626, 10.026, 22.401], [4.685, 0.682, 17.963], [4.276, 1.116, 23.699], [2.716, 10.087, 18.772], [0.154, 5.977, 15.831], [9.647, 8.095, 23.603], [0.394, 6.506, 23.907], [5.35, 2.374, 15.365], [2.815, 4.868, 22.091], [7.249, 2.743, 20.368], [5.802, 1.807, 24.706], [6.398, 4.549, 19.689], [10.105, 6.822, 18.284], [8.672, 3.026, 24.407], [6.951, 6.395, 22.508], [10.301, 5.204, 19.79], [8.06, 0.936, 22.977], [1.356, 9.981, 20.3], [4.344, 5.004, 23.6], [3.095, 4.045, 19.141], [2.049, 0.767, 17.3], [4.344, 10.122, 15.582], [1.709, 8.046, 15.528], [3.501, 3.08, 23.769], [0.68, 3.305, 15.162], [3.228, 3.217, 17.301], [6.642, 5.172, 15.442], [5.573, 6.832, 23.882], [2.755, 1.212, 22.177], [1.708, 6.53, 22.337], [8.912, 1.671, 20.294], [4.209, 10.203, 20.243], [6.033, 4.359, 24.386], [1.323, 8.633, 18.127], [0.113, 8.007, 16.607], [9.767, 9.885, 16.317], [0.209, 8.238, 19.855], [6.862, 2.873, 23.467], [6.263, 5.91, 17.95], [0.341, 5.298, 13.094], [2.976, 6.533, 17.092], [3.704, 8.243, 13.961], [9.056, 4.808, 11.6], [9.208, 1.068, 18.389], [4.639, 4.692, 12.722], [5.431, 8.332, 21.761], [0.485, 2.666, 17.601], [1.377, 6.678, 20.321], [7.266, 10.33, 16.997], [6.87, 3.557, 13.329], [6.822, 0.929, 12.773], [2.564, 1.499, 14.305], [6.827, 3.302, 15.771], [1.015, 4.976, 14.655], [5.389, 7.514, 16.018], [6.638, 6.53, 20.408], [10.23, 1.107, 14.353], [4.113, 5.859, 19.427]]}, "structure_after_r2SCAN": {"cell_angstrom": [10.5, 10.5, 30.0], "elements": "Si Si O O Si O Si O Si Si O O O O O O Si O O Si O O Si O O O O O Si O O O O Si O O Si Si O O Si O Si Si O O Si Si O O O O O O Si O O O O O O O Si O O Si O Si Si O O Si O O O O O O Hf O Hf O O O Hf O O O O O O O Hf O O Hf O O O Hf O Hf Hf Hf Hf O Hf O Hf Hf O Hf O O O O O Hf O O Hf Hf O O Hf Hf O O O O O O O O O Hf Hf O O O Hf O Hf Hf O O Sr Sr Sr O Sr O Sr O O O O O Mo Mo O O Sr O", "tags": "01010000111000011101111001001111111001100001110001010110001110011110111022211112211121111122122211112122122121122121211221212111121112221121111211111111111111111111", "positions_angstrom": [[4.026, 0.804, 6.263], [7.66, 2.242, 12.415], [7.85, 9.579, 5.417], [6.471, 7.489, 10.124], [6.425, 9.243, 6.174], [7.815, 1.216, 8.631], [9.622, 6.257, 6.092], [5.628, 2.714, 8.91], [2.859, 6.728, 10.163], [1.901, 3.213, 10.342], [3.156, 5.788, 11.389], [0.784, 2.546, 5.572], [5.471, 4.987, 5.623], [0.204, 5.222, 5.392], [9.85, 6.064, 7.711], [2.53, 8.123, 11.05], [6.704, 1.798, 9.639], [1.741, 9.908, 9.548], [6.724, 6.075, 7.684], [5.756, 6.486, 9.083], [0.568, 4.168, 9.958], [3.462, 3.672, 10.164], [2.684, 1.296, 12.57], [9.876, 7.841, 5.745], [8.093, 5.905, 5.582], [5.715, 6.725, 12.636], [2.8, 4.302, 5.511], [1.184, 4.244, 7.585], [6.408, 7.82, 11.747], [5.922, 0.524, 10.256], [1.593, 6.367, 9.148], [1.942, 1.946, 9.375], [4.224, 1.097, 12.104], [4.683, 3.958, 9.178], [5.691, 5.036, 9.857], [3.598, 0.368, 7.796], [8.024, 10.09, 8.54], [1.469, 9.33, 11.011], [5.46, 9.178, 12.033], [4.524, 2.376, 6.107], [1.084, 0.961, 5.875], [5.212, 10.276, 5.79], [9.383, 9.387, 5.987], [9.072, 8.223, 10.836], [9.23, 2.152, 12.496], [6.372, 8.42, 18.331], [1.238, 4.073, 5.973], [2.177, 0.593, 8.585], [4.113, 4.438, 7.764], [9.02, 8.963, 18.263], [6.049, 7.687, 5.776], [4.164, 6.952, 9.09], [2.629, 0.649, 5.394], [8.392, 9.434, 9.947], [8.723, 10.162, 17.174], [6.734, 9.429, 7.777], [9.28, 9.691, 7.592], [1.032, 0.646, 7.463], [7.367, 2.677, 10.813], [1.946, 2.593, 11.865], [3.894, 8.444, 17.757], [10.432, 10.447, 5.294], [4.257, 4.004, 6.206], [9.355, 6.764, 10.297], [7.981, 8.128, 12.09], [6.58, 6.435, 16.021], [8.304, 2.332, 15.275], [0.467, 5.274, 8.605], [5.601, 0.269, 11.819], [10.458, 8.944, 11.386], [1.87, 10.417, 12.188], [6.55, 6.152, 6.09], [5.506, 9.756, 23.452], [7.972, 8.336, 22.109], [2.957, 9.879, 23.565], [2.725, 5.272, 14.464], [9.912, 3.105, 19.406], [10.433, 1.204, 21.418], [3.652, 1.454, 15.911], [10.48, 9.907, 23.608], [9.808, 1.333, 23.255], [7.194, 0.084, 19.973], [0.246, 8.306, 21.591], [8.297, 4.958, 18.703], [9.575, 4.67, 23.122], [7.996, 7.22, 16.223], [9.186, 6.904, 20.124], [1.299, 4.724, 18.044], [4.839, 3.044, 19.235], [0.245, 4.764, 21.445], [3.068, 6.537, 23.492], [7.996, 4.485, 21.938], [5.493, 1.15, 19.513], [0.572, 2.996, 23.401], [8.441, 6.362, 23.583], [6.728, 9.941, 21.882], [6.631, 3.354, 17.156], [2.046, 2.792, 19.862], [5.5, 4.817, 21.461], [5.5, 9.345, 16.596], [5.536, 1.28, 21.646], [4.936, 7.681, 19.43], [4.211, 8.219, 23.003], [1.901, 2.992, 21.876], [7.986, 7.018, 18.396], [2.724, 8.246, 21.589], [1.613, 9.942, 21.958], [4.728, 0.62, 17.556], [4.263, 1.033, 23.256], [2.686, 9.974, 18.356], [-0.001, 5.907, 15.392], [9.633, 8.012, 23.16], [0.381, 6.422, 23.464], [5.289, 2.42, 14.954], [2.802, 4.784, 21.648], [7.201, 2.654, 19.92], [5.789, 1.723, 24.264], [6.37, 4.476, 19.242], [10.08, 6.724, 17.862], [8.659, 2.942, 23.964], [6.937, 6.311, 22.065], [10.26, 5.124, 19.367], [8.047, 0.852, 22.534], [1.331, 9.892, 19.867], [4.331, 4.92, 23.157], [3.082, 4.005, 18.781], [2.059, 0.697, 16.938], [4.342, 10.081, 15.167], [1.575, 7.973, 15.084], [3.487, 2.997, 23.326], [0.615, 3.218, 14.906], [3.229, 3.166, 16.962], [6.651, 5.111, 15.066], [5.56, 6.749, 23.439], [2.741, 1.128, 21.734], [1.695, 6.446, 21.894], [8.874, 1.587, 19.896], [4.216, 10.075, 19.8], [6.019, 4.275, 23.943], [1.293, 8.538, 17.687], [0.0, 7.922, 16.183], [9.732, 9.827, 15.914], [0.187, 8.155, 19.426], [6.848, 2.79, 23.024], [6.253, 5.897, 17.526], [0.39, 5.079, 12.734], [2.842, 6.497, 16.787], [3.608, 8.085, 13.636], [8.881, 4.802, 11.51], [9.192, 0.988, 17.998], [4.695, 4.616, 12.754], [5.428, 8.257, 21.337], [0.524, 2.552, 17.303], [1.364, 6.609, 19.876], [7.248, 10.282, 16.569], [7.005, 3.502, 13.177], [6.82, 0.86, 12.693], [2.536, 1.501, 14.138], [6.824, 3.238, 15.428], [0.97, 4.86, 14.351], [5.381, 7.462, 15.584], [6.609, 6.468, 19.969], [10.363, 0.953, 14.114], [4.094, 5.823, 18.998]]}, "run_times": ["melt and quench of 2 cells with the learned potential PET-MAD, 64 runs (164 atoms): 2,013 to 4,847 s each on 4 vCPUs (AMD EPYC, Intel Xeon).", "r²SCAN relaxation, 128 runs (164 atoms): 104 to 1,006 s each on 16 vCPUs (AMD EPYC, Intel Xeon).", "HSE06 single point, 4 runs (164 atoms): 482 to 941 s each on 16 vCPUs (AMD EPYC, Intel Xeon)."]}